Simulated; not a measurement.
{"formula": "Ti3Mn", "space_group": "Cmcm", "property": "electric field gradients and quadrupole couplings", "method": {"name": "r²SCAN", "program": "dft", "known_error": "In our tests on 74 crystals, none a known magnet or with a U, 83 quadrupole couplings lay typically 10% from the measured ones, but small ones can be far off, and in four salts with nearly degenerate d orbitals Fe's Mössbauer splittings were mostly 1.6 to 3 times too large."}, "notes": ["The gradients are for atoms at rest. Vzz is the tensor's principal value of largest size. A coupling is the size of eQVzz/h, for the isotope's tabulated quadrupole moment Q (Stone, IAEA, INDC(NDS)-0833, 2021). A site's number counts its element's sites in the structure's order.", "The gradients are those of the magnetic state, whose order, uneven filling of the orbitals or slight distortion can give a site a gradient or an asymmetry that the structure's symmetry forbids. Where it makes a site's atoms differ, the largest is given. An NQR line leaves out the hyperfine field of that order, which would split it.", "The remaining notes are on the crystal's structure and ground state.", "r²SCAN can give a metal moments that are too large, or that the real one lacks, and can choose the wrong order."], "caution": "Some of these results are doubtful; see the notes after them.", "values": {"sites": {"Ti1": {"Vzz_1e21_V_per_m2": -0.41, "asymmetry": 0.98, "isotope": "49Ti", "quadrupole_coupling_size_MHz": 2.43, "highest_NQR_line_MHz": 0.467}, "Ti2": {"Vzz_1e21_V_per_m2": -0.95, "asymmetry": 0.94, "isotope": "49Ti", "quadrupole_coupling_size_MHz": 5.69, "highest_NQR_line_MHz": 1.1}, "Mn": {"Vzz_1e21_V_per_m2": -1.56, "asymmetry": 0.93, "Vzz_axis": "along a", "isotope": "55Mn", "quadrupole_coupling_size_MHz": 12.4, "highest_NQR_line_MHz": 3.33}}}, "structure": {"cell": {"a": 6.405, "b": 9.108, "c": 4.518}, "sites": [["Ti", "4c", 0, 0.1331, 0.25], ["Ti", "8g", 0.2462, 0.3789, 0.25], ["Mn", "4c", 0, 0.6211, 0.25]], "relaxed_in": "r²SCAN", "starting_structure": "a calculated one from the Open Quantum Materials Database"}, "ground_state": {"method": "r²SCAN", "program": "dft", "energy_above_hull_meV_per_atom": 20, "magnetic_order": "ferrimagnetic"}, "notes_on_the_results": {"notes": ["By Löwdin's projections, Mn's d orbitals hold 5.68 electrons, and dxy + dx²−y² − (dxz + dyz)/2 − dz² is +0.02, with z along the axis of Vzz. These counts move charge from anions to cations, so they compare only between sites with like neighbours, and to about 0.03 electron. A positive imbalance makes Vzz more positive, but uneven p orbitals, which aren't counted, often outweigh it.", "At Ti1 and Ti2, a coarser mesh of k-points may change the gradient by up to a quarter, or by 0.04 × 10²¹ V/m² where it is small.", "Where the asymmetry is near 1, Vzz's sign and axis say little.", "The remaining notes are on the crystal's structure and ground state.", "Another structure of this formula, one from Alexandria in space group Immm, lies 17 meV per atom below the crystal."]}, "run_times": {"this_property": ["r²SCAN single point with electric field gradients, 2 runs (8 atoms, spin-polarised): 49 s (1,400 k-points) and 2.0 min (3,042 k-points) on 16 vCPUs (Intel Xeon).", "r²SCAN single point (8 atoms, 672 k-points, spin-polarised): 33 s on 16 vCPUs (Intel Xeon).", "Together these used 53 vCPU-minutes."]}}